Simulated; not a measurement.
{"subject": "Diffusion of Ni along the coincidence interface of Cu(111) with N-terminated wurtzite AlN(000-1)", "series": ["Solutes and the host's own atoms diffusing along the coincidence interface of Cu(111) with N-terminated wurtzite AlN(000-1), in which the moving element changes", "Diffusion of Ni along interfaces of Cu (fcc), in which the liner or cap changes"], "method": "Plane-wave PAW r²SCAN, at a cutoff of 510 eV, with no spin–orbit coupling, zero-point energy, tunnelling or entropy. The periodic cell has 160 sites and one defect, 9.1 Å from its images. Its size is fixed, as are the atoms at its second interface, 14.5 Å away through the Cu and 10.2 Å on the other side. The perfect crystal's cell has 108 sites, and meshes that are about as dense. A learned potential proposed the defect's forms and the hops between them, some of several atoms at once, from 4.5 Å into the Cu, where heights are negative, to 1.0 Å beyond the interface. The guest wasn't tried on the sites of the AlN or inside that, where it may lie lower. An optimiser of ours then relaxed on r²SCAN's forces the forms that might be lowest, and the forms and saddles of the lowest routes, aiming at 0.03 eV/Å, on 6 k-points and with a Gaussian smearing of 0.25 eV. It passed by those of the host's hops that the potential, corrected by the case's DFT results, put about 0.3 eV or more under their route's top. Hops in which atoms pass from site to site in a ring round the cell were left out. Each relaxed hop was traced from end to end, in steps that move no atom by more than about 1 Å, so a short one may have no points but its ends and its top. No frequencies were calculated. Each energy is a single point on 34 k-points, with a search for lower electronic states, extrapolated from a smearing of 0.15 eV. There the program solves a few k-points and interpolates to the rest, and the search's trials take a coarser mesh. The other methods are such single points on r²SCAN's deciding structures, on 34 k-points, scaled to their own volume of Cu: PBEsol (480 eV, lengths × 0.9964) and RPBE (480 eV, lengths × 1.0269). Lengths, charges and moments are r²SCAN's. A route is a chain of hops that carries Ni on without end, at least partly along the named direction, and its migration barrier is its highest point over that defect's lowest form. A guest and its vacancy or extra atom travel together, within about half the cell's width, so routes on which they part are left out. Each activation energy counts from the lowest state in its own cell, so where the interface binds the mover it can have a higher one than the crystal and still carry more. An activation energy adds the cost of forming that defect from the lowest state of Ni in the same cell, with the host's atoms taken from or given to the perfect crystal.", "known_errors": "In random cases without a gap, a second search, twice as hard and on another potential, changed the easiest direction's value by 0.03 eV on average (2% of the mean value), and by over 0.1 eV in 4 of 32, and the other direction's by 0.02 eV on average (1% of the mean value), and by over 0.1 eV in 3 of 32. In tests, mostly of metals' grain boundaries, a new search in a cell of about twice the area changed the easiest direction's value by 0.15 eV on average (8% of the mean value), and by over 0.1 eV in 7 of 12, and the other direction's by 0.13 eV on average (6% of the mean value), and by over 0.1 eV in 3 of 11. One ordered boundary or interface at 0 K isn't a real one, which is more disordered and has many routes.", "lab_check": "This sort missed its lab check, of activation energies along wires' interfaces. Differences between liners or caps were off by 0.39 eV, or 128% of their measured size. Real liners and caps are often amorphous, and ours are crystals.", "clean_interface": {"method": "r²SCAN", "surface_cells_of_wire_and_partner": [13, 9], "angle_between_their_shortest_lattice_vectors_deg": 13.9, "wire_strain_percent": 0, "partner_principal_strains_percent": [-2.2, -2.2], "wire_thickness_A": 14.5, "partner_thickness_A": 10.3, "wire_atoms_in_a_full_layer": 13, "wire_atoms_added_at_the_interface": -3, "wires_outer_layers": [{"atoms": 10, "spacing_from_the_partners_first_layer_A": 1.85}], "pairs_across_the_interface": {"Cu-Al": {"shortest_A": 2.76, "within_3.04_A": {"pairs_per_nm2": 25.0, "mean_A": 2.9}}, "Cu-N": {"shortest_A": 1.92, "within_2.44_A": {"pairs_per_nm2": 16.7, "mean_A": 2.06}}}, "work_of_parting_one_layer_within_the_wire_J_m2": 3.4, "found_by": "learned potentials' searches over translations and the number of the wire's atoms, with the lowest forms relaxed in r²SCAN. The orientation and termination were chosen, and the interface was kept sharp."}, "in_the_perfect_crystal": [{"defect": "Ni on a site", "searched": {"PET-MAD": {"starts": 5, "forms": 1}, "r²SCAN": {"forms": 1}}, "forms": [{"form": "A", "Ni": {"neighbours_A": {"Cu": [2.51, 2.51, 2.51, 2.51, 2.52, 2.52, 2.52, 2.52, 2.52, 2.52, 2.52, 2.52]}, "next_atom_beyond_those_A": 3.57, "Voronoi_volume_A3": 11.3, "from_the_nearest_Cu_site_A": 0.0, "Bader_charge_e": -0.08, "moment_muB": 0.0}, "over_the_lowest_form_eV": {"r²SCAN": 0.0}}], "lowest_form_over_the_lowest_state_of_Ni_here_eV": {"r²SCAN": 0.0, "PBEsol": 0.0, "RPBE": 0.0}}, {"defect": "Ni in place of Cu, with one Cu vacancy", "searched": {"PET-MAD": {"starts": 20, "forms": 6, "paths": 10}, "r²SCAN": {"forms": 6, "paths": 2}}, "forms": [{"form": "A", "Ni": {"neighbours_A": {"Cu": [2.51, 2.51, 2.51, 2.51, 2.51, 2.51, 2.51, 2.51, 2.52, 2.52, 2.52, 2.52]}, "next_atom_beyond_those_A": 3.57, "Voronoi_volume_A3": 11.2, "from_the_nearest_Cu_site_A": 0.01, "Bader_charge_e": -0.09, "moment_muB": 0.0}, "emptiest_Cu_site_before_it_was_emptied": {"neighbours_A": {"Cu": [2.53, 2.53, 2.53, 2.53, 2.53, 2.53, 2.53, 2.53, 2.53, 2.53, 2.53, 2.53]}, "next_atom_beyond_those_A": 3.58, "Voronoi_volume_A3": 11.4}, "nearest_atom_to_that_site_now_A": 2.49, "Ni_to_that_A": 3.57, "over_the_lowest_form_eV": {"r²SCAN": 0.0}}, {"form": "B", "Ni": {"neighbours_A": {"Cu": [2.51, 2.51, 2.51, 2.51, 2.51, 2.52, 2.52, 2.52, 2.52, 2.52, 2.52, 2.54]}, "next_atom_beyond_those_A": 3.57, "Voronoi_volume_A3": 11.3, "from_the_nearest_Cu_site_A": 0.0, "Bader_charge_e": -0.08, "moment_muB": 0.0}, "emptiest_Cu_site_before_it_was_emptied": {"neighbours_A": {"Cu": [2.53, 2.53, 2.53, 2.53, 2.53, 2.53, 2.53, 2.53, 2.53, 2.53, 2.53, 2.53]}, "next_atom_beyond_those_A": 3.58, "Voronoi_volume_A3": 11.4}, "nearest_atom_to_that_site_now_A": 2.49, "Ni_to_that_A": 5.06, "over_the_lowest_form_eV": {"r²SCAN": 0.04}}, {"form": "C", "Ni": {"neighbours_A": {"Cu": [2.49, 2.49, 2.49, 2.49, 2.51, 2.51, 2.51, 2.51, 2.51, 2.51, 2.51]}, "next_atom_beyond_those_A": 3.56, "Voronoi_volume_A3": 11.9, "from_the_nearest_Cu_site_A": 0.0, "Bader_charge_e": -0.08, "moment_muB": 0.0}, "emptiest_Cu_site_before_it_was_emptied": {"neighbours_A": {"Cu": [2.53, 2.53, 2.53, 2.53, 2.53, 2.53, 2.53, 2.53, 2.53, 2.53, 2.53, 2.53]}, "next_atom_beyond_those_A": 3.58, "Voronoi_volume_A3": 11.4}, "nearest_atom_to_that_site_now_A": 2.48, "Ni_to_that_A": 2.53, "over_the_lowest_form_eV": {"r²SCAN": 0.09}}], "lowest_form_over_the_lowest_state_of_Ni_here_eV": {"r²SCAN": 1.14, "PBEsol": 1.24, "RPBE": 0.99}, "main_hops": [{"hop": 1, "between_forms": ["C", "C"], "atoms_that_move_A": [["Ni", 2.52]], "Ni_at_the_top": {"neighbours_A": {"Cu": [2.33, 2.33, 2.33, 2.33, 2.69, 2.7, 2.7, 2.7]}, "next_atom_beyond_those_A": 3.3, "Voronoi_volume_A3": 14.2, "Bader_charge_e": 0.02, "moment_muB": -0.0}, "top_over_its_two_ends_eV": {"r²SCAN": [1.05, 1.05]}, "top_over_the_lowest_form_eV": {"r²SCAN": 1.14}}], "lowest_route_in_any_direction": {"hops_in_a_repeat": 5, "repeat_A": 2.53, "highest_hop": 1, "migration_barrier_eV": {"r²SCAN": 1.14, "PBEsol": 1.14, "RPBE": 0.99}}}, {"defect": "Ni as an interstitial, or on a site beside an interstitial Cu atom", "not_calculated": "The learned potential put this defect's forms, and any routes that it found, over 1 eV above another's."}], "at_the_interface": [{"defect": "Ni on a site", "searched": {"PET-MAD": {"starts": 25, "forms": 9}, "r²SCAN": {"forms": 4}}, "forms": [{"form": "A", "Ni": {"height_A": -2.95, "neighbours_A": {"Cu": [2.47, 2.47, 2.47, 2.48, 2.48, 2.48, 2.52, 2.52, 2.52, 2.56, 2.56, 2.56]}, "next_atom_beyond_those_A": 3.58, "Voronoi_volume_A3": 11.1, "from_the_nearest_Cu_site_A": 0.02, "Bader_charge_e": -0.12, "moment_muB": 0.0}, "over_the_lowest_form_eV": {"r²SCAN": 0.0}}, {"form": "B", "Ni": {"height_A": -2.95, "neighbours_A": {"Cu": [2.45, 2.47, 2.49, 2.5, 2.51, 2.51, 2.51, 2.51, 2.53, 2.53, 2.55, 2.59]}, "next_atom_beyond_those_A": 3.53, "Voronoi_volume_A3": 11.2, "from_the_nearest_Cu_site_A": 0.02, "Bader_charge_e": -0.11, "moment_muB": 0.0}, "over_the_lowest_form_eV": {"r²SCAN": 0.03}}], "lowest_form_over_the_lowest_state_of_Ni_here_eV": {"r²SCAN": 0.0, "PBEsol": 0.07, "RPBE": 0.0}}, {"defect": "Ni in place of Cu, with one Cu vacancy", "searched": {"PET-MAD": {"starts": 192, "forms": 202, "paths": 773}, "r²SCAN": {"forms": 31, "paths": 22, "further_tops_looked_at": 16}}, "forms": [{"form": "A", "Ni": {"height_A": -2.94, "neighbours_A": {"Cu": [2.47, 2.47, 2.47, 2.48, 2.48, 2.48, 2.51, 2.51, 2.51, 2.57, 2.57, 2.57]}, "next_atom_beyond_those_A": 3.58, "Voronoi_volume_A3": 11.1, "from_the_nearest_Cu_site_A": 0.02, "Bader_charge_e": -0.12, "moment_muB": 0.0}, "emptiest_Cu_site_before_it_was_emptied": {"height_A": -0.8, "neighbours_A": {"N": [2.41, 2.41, 2.41], "Cu": [2.44, 2.44, 2.44, 2.55, 2.55, 2.55], "Al": [2.88, 2.88, 2.88]}, "next_atom_beyond_those_A": 3.63, "Voronoi_volume_A3": 13.0}, "nearest_atom_to_that_site_now_A": 2.3, "Ni_to_that_A": 5.68, "over_the_lowest_form_eV": {"r²SCAN": 0.0}}, {"form": "B", "Ni": {"height_A": -2.93, "neighbours_A": {"Cu": [2.44, 2.46, 2.49, 2.5, 2.52, 2.52, 2.52, 2.53, 2.54, 2.54, 2.55, 2.61]}, "next_atom_beyond_those_A": 3.52, "Voronoi_volume_A3": 11.3, "from_the_nearest_Cu_site_A": 0.02, "Bader_charge_e": -0.11, "moment_muB": 0.0}, "emptiest_Cu_site_before_it_was_emptied": {"height_A": -0.8, "neighbours_A": {"N": [2.41, 2.41, 2.41], "Cu": [2.44, 2.44, 2.44, 2.55, 2.55, 2.55], "Al": [2.88, 2.88, 2.88]}, "next_atom_beyond_those_A": 3.63, "Voronoi_volume_A3": 13.0}, "nearest_atom_to_that_site_now_A": 2.31, "Ni_to_that_A": 4.39, "over_the_lowest_form_eV": {"r²SCAN": 0.03}}, {"form": "C", "Ni": {"height_A": -0.91, "neighbours_A": {"N": [1.98]}, "next_atom_beyond_those_A": 2.42, "Voronoi_volume_A3": 12.6, "from_the_nearest_Cu_site_A": 0.09, "Bader_charge_e": 0.29, "moment_muB": 0.83}, "emptiest_Cu_site_before_it_was_emptied": {"height_A": -2.9, "neighbours_A": {"Cu": [2.42, 2.5, 2.51, 2.51, 2.51, 2.53, 2.55, 2.55, 2.55, 2.55, 2.57]}, "next_atom_beyond_those_A": 3.43, "Voronoi_volume_A3": 12.1}, "nearest_atom_to_that_site_now_A": 2.15, "Ni_to_that_A": 3.5, "over_the_lowest_form_eV": {"r²SCAN": 1.06}}, {"form": "D", "Ni": {"height_A": -0.92, "neighbours_A": {"N": [1.97]}, "next_atom_beyond_those_A": 2.4, "Voronoi_volume_A3": 13.0, "from_the_nearest_Cu_site_A": 0.03, "Bader_charge_e": 0.29, "moment_muB": 0.88}, "emptiest_Cu_site_before_it_was_emptied": {"height_A": -2.97, "neighbours_A": {"Cu": [2.39, 2.49, 2.5, 2.5, 2.5, 2.5, 2.52, 2.54, 2.55, 2.55, 2.57]}, "next_atom_beyond_those_A": 3.38, "Voronoi_volume_A3": 11.7}, "nearest_atom_to_that_site_now_A": 2.18, "Ni_to_that_A": 2.52, "over_the_lowest_form_eV": {"r²SCAN": 1.07}}, {"form": "E", "Ni": {"height_A": -0.86, "neighbours_A": {"N": [2.01, 2.69], "Cu": [2.38, 2.45, 2.48, 2.49, 2.52, 2.58, 2.71], "Al": [2.73]}, "next_atom_beyond_those_A": 2.94, "Voronoi_volume_A3": 12.5, "from_the_nearest_Cu_site_A": 0.18, "Bader_charge_e": 0.31, "moment_muB": 0.81}, "emptiest_Cu_site_before_it_was_emptied": {"height_A": -0.8, "neighbours_A": {"N": [2.41, 2.41, 2.41], "Cu": [2.44, 2.44, 2.44, 2.55, 2.55, 2.55], "Al": [2.88, 2.88, 2.88]}, "next_atom_beyond_those_A": 3.63, "Voronoi_volume_A3": 13.0}, "nearest_atom_to_that_site_now_A": 2.03, "Ni_to_that_A": 2.57, "host_atoms_well_off_their_sites": 3, "over_the_lowest_form_eV": {"r²SCAN": 1.1}}, {"form": "F", "Ni": {"height_A": -0.72, "neighbours_A": {"N": [2.08, 2.27], "Cu": [2.42, 2.42, 2.52, 2.54, 2.58, 2.59], "Al": [2.53]}, "next_atom_beyond_those_A": 2.88, "Voronoi_volume_A3": 12.5, "from_the_nearest_Cu_site_A": 0.6, "Bader_charge_e": 0.39, "moment_muB": 1.02}, "emptiest_Cu_site_before_it_was_emptied": {"height_A": -2.9, "neighbours_A": {"Cu": [2.42, 2.5, 2.51, 2.51, 2.51, 2.53, 2.55, 2.55, 2.55, 2.55, 2.57]}, "next_atom_beyond_those_A": 3.43, "Voronoi_volume_A3": 12.1}, "nearest_atom_to_that_site_now_A": 2.03, "Ni_to_that_A": 2.99, "host_atoms_well_off_their_sites": 1, "over_the_lowest_form_eV": {"r²SCAN": 1.21}}], "lowest_form_over_the_lowest_state_of_Ni_here_eV": {"r²SCAN": 0.42, "PBEsol": 0.58, "RPBE": 0.13}, "main_hops": [{"hop": 1, "between_forms": ["F", "E"], "atoms_that_move_A": [["Ni", 2.1]], "Ni_at_the_top": {"height_A": -0.96, "neighbours_A": {"N": [1.96], "Cu": [2.3, 2.34, 2.34, 2.5, 2.62]}, "next_atom_beyond_those_A": 2.69, "Voronoi_volume_A3": 13.2, "Bader_charge_e": 0.28, "moment_muB": 0.82}, "top_over_its_two_ends_eV": {"r²SCAN": [0.16, 0.27]}, "top_over_the_lowest_form_eV": {"r²SCAN": 1.37}}, {"hop": 2, "between_forms": ["D", "one that isn't listed"], "atoms_that_move_A": [["Cu", 2.33]], "Cu_at_the_top": {"height_A": -2.74, "neighbours_A": {"Cu": [2.33, 2.36, 2.41, 2.42, 2.53, 2.7, 2.82, 2.91], "Ni": [2.6]}, "next_atom_beyond_those_A": 3.22, "Voronoi_volume_A3": 14.1, "Bader_charge_e": 0.04, "moment_muB": 0.01}, "top_over_the_lowest_form_eV": {"r²SCAN": 1.47}}, {"hop": 3, "between_forms": ["D", "C"], "atoms_that_move_A": [["Cu", 2.42]], "Cu_at_the_top": {"height_A": -2.7, "neighbours_A": {"Cu": [2.35, 2.35, 2.41, 2.42], "Ni": [2.51]}, "next_atom_beyond_those_A": 2.77, "Voronoi_volume_A3": 14.3, "Bader_charge_e": 0.07, "moment_muB": 0.0}, "top_over_its_two_ends_eV": {"r²SCAN": [0.43, 0.44]}, "top_over_the_lowest_form_eV": {"r²SCAN": 1.5}}], "lowest_route_along_[-101]": {"hops_in_a_repeat": 25, "repeat_A": {"[-101]": 2.53, "[1-21]": 8.76}, "highest_hop": 3, "migration_barrier_eV": {"r²SCAN": 1.5, "PBEsol": 1.62, "RPBE": 1.71}}, "lowest_route_along_[1-21]": {"hops_in_a_repeat": 25, "repeat_A": {"[-101]": 2.53, "[1-21]": 8.76}, "highest_hop": 3, "migration_barrier_eV": {"r²SCAN": 1.5, "PBEsol": 1.62, "RPBE": 1.71}}}, {"defect": "Ni as an interstitial, or on a site beside an interstitial Cu atom", "searched": {"PET-MAD": {"starts": 212, "forms": 95, "paths": 772}, "r²SCAN": {"forms": 27, "paths": 12, "further_tops_looked_at": 16}}, "forms": [{"form": "A", "Ni": {"height_A": -2.96, "neighbours_A": {"Cu": [2.45, 2.48, 2.49, 2.49, 2.5, 2.51, 2.52, 2.53, 2.53, 2.53, 2.56, 2.57]}, "next_atom_beyond_those_A": 3.54, "Voronoi_volume_A3": 11.2, "from_the_nearest_Cu_site_A": 0.22, "Bader_charge_e": -0.1, "moment_muB": -0.0}, "Cu_atom_farthest_off_a_site": {"height_A": -0.88, "neighbours_A": {"N": [2.33, 2.33], "Cu": [2.37, 2.45, 2.49, 2.51, 2.52, 2.53, 2.54, 2.68], "Al": [2.65]}, "next_atom_beyond_those_A": 3.02, "Voronoi_volume_A3": 11.7, "from_the_nearest_Cu_site_A": 1.61}, "Ni_to_that_A": 4.4, "host_atoms_well_off_their_sites": 3, "over_the_lowest_form_eV": {"r²SCAN": 0.0}}, {"form": "B", "Ni": {"height_A": -2.95, "neighbours_A": {"Cu": [2.44, 2.49, 2.5, 2.5, 2.5, 2.51, 2.52, 2.52, 2.53, 2.53, 2.53, 2.58]}, "next_atom_beyond_those_A": 3.54, "Voronoi_volume_A3": 11.2, "from_the_nearest_Cu_site_A": 0.2, "Bader_charge_e": -0.08, "moment_muB": -0.0}, "Cu_atom_farthest_off_a_site": {"height_A": -0.88, "neighbours_A": {"N": [2.29, 2.36], "Cu": [2.37, 2.43, 2.5, 2.52, 2.53, 2.53, 2.54, 2.65], "Al": [2.65]}, "next_atom_beyond_those_A": 3.03, "Voronoi_volume_A3": 11.7, "from_the_nearest_Cu_site_A": 1.58}, "Ni_to_that_A": 3.56, "host_atoms_well_off_their_sites": 3, "over_the_lowest_form_eV": {"r²SCAN": 0.03}}, {"form": "C", "Ni": {"height_A": -2.95, "neighbours_A": {"Cu": [2.43, 2.48, 2.49, 2.49, 2.51, 2.51, 2.53, 2.53, 2.53, 2.55, 2.55, 2.6]}, "next_atom_beyond_those_A": 3.45, "Voronoi_volume_A3": 11.3, "from_the_nearest_Cu_site_A": 0.25, "Bader_charge_e": -0.07, "moment_muB": -0.0}, "Cu_atom_farthest_off_a_site": {"height_A": -0.9, "neighbours_A": {"N": [2.31, 2.37], "Cu": [2.37, 2.44, 2.46, 2.5, 2.51, 2.53, 2.59], "Ni": [2.55], "Al": [2.66]}, "next_atom_beyond_those_A": 3.04, "Voronoi_volume_A3": 11.6, "from_the_nearest_Cu_site_A": 1.64}, "Ni_to_that_A": 2.55, "host_atoms_well_off_their_sites": 3, "over_the_lowest_form_eV": {"r²SCAN": 0.05}}, {"form": "D", "Ni": {"height_A": -0.77, "neighbours_A": {"N": [2.19, 2.24], "Cu": [2.39, 2.45, 2.51, 2.54, 2.54, 2.58, 2.61, 2.62], "Al": [2.57]}, "next_atom_beyond_those_A": 2.99, "Voronoi_volume_A3": 11.5, "from_the_nearest_Cu_site_A": 1.65, "Bader_charge_e": 0.31, "moment_muB": 0.83}, "host_atoms_well_off_their_sites": 2, "over_the_lowest_form_eV": {"r²SCAN": 0.19}}, {"form": "E", "Ni": {"height_A": -0.92, "neighbours_A": {"N": [1.94]}, "next_atom_beyond_those_A": 2.4, "Voronoi_volume_A3": 12.1, "from_the_nearest_Cu_site_A": 0.2, "Bader_charge_e": 0.26, "moment_muB": 0.7}, "Cu_atom_farthest_off_a_site": {"height_A": -0.88, "neighbours_A": {"N": [2.34, 2.34], "Cu": [2.37, 2.45, 2.48, 2.51, 2.52, 2.53, 2.54], "Ni": [2.62], "Al": [2.66]}, "next_atom_beyond_those_A": 3.02, "Voronoi_volume_A3": 11.7, "from_the_nearest_Cu_site_A": 1.61}, "Ni_to_that_A": 2.62, "host_atoms_well_off_their_sites": 3, "over_the_lowest_form_eV": {"r²SCAN": 0.25}}], "lowest_form_over_the_lowest_state_of_Ni_here_eV": {"r²SCAN": 0.06, "PBEsol": 0.0, "RPBE": 0.2}, "main_hops": [{"hop": 1, "between_forms": ["one that isn't listed", "one that isn't listed"], "atoms_that_move_A": [["Cu", 2.7], ["Cu", 1.03]], "Cu_at_the_top": {"height_A": -0.9, "neighbours_A": {"N": [2.17, 2.53], "Cu": [2.28, 2.3, 2.34, 2.57, 2.65, 2.75], "Al": [2.54]}, "next_atom_beyond_those_A": 3.05, "Voronoi_volume_A3": 13.0, "Bader_charge_e": 0.27, "moment_muB": 0.0}, "top_over_the_lowest_form_eV": {"r²SCAN": 0.83}}, {"hop": 2, "between_forms": ["E", "one that isn't listed"], "atoms_that_move_A": [["Cu", 2.69], ["Cu", 1.11]], "Cu_at_the_top": {"height_A": -0.92, "neighbours_A": {"N": [2.21, 2.53], "Cu": [2.29, 2.33, 2.5, 2.57], "Ni": [2.3], "Al": [2.52]}, "next_atom_beyond_those_A": 2.83, "Voronoi_volume_A3": 12.9, "Bader_charge_e": 0.24, "moment_muB": -0.0}, "top_over_the_lowest_form_eV": {"r²SCAN": 0.88}}, {"hop": 3, "between_forms": ["D", "one that isn't listed"], "atoms_that_move_A": [["Cu", 2.5], ["Cu", 2.09], ["Cu", 0.92]], "Cu_at_the_top": {"height_A": -0.85, "neighbours_A": {"Cu": [2.27, 2.35, 2.56, 2.6], "N": [2.28, 2.29], "Ni": [2.31], "Al": [2.52]}, "next_atom_beyond_those_A": 2.92, "Voronoi_volume_A3": 12.7, "Bader_charge_e": 0.28, "moment_muB": -0.0}, "top_over_the_lowest_form_eV": {"r²SCAN": 0.88}}, {"hop": 4, "between_forms": ["E", "D"], "atoms_that_move_A": [["Cu", 2.46], ["Ni", 2.11], ["Cu", 0.9]], "Ni_at_the_top": {"height_A": -0.91, "neighbours_A": {"N": [1.92]}, "next_atom_beyond_those_A": 2.32, "Voronoi_volume_A3": 11.7, "Bader_charge_e": 0.23, "moment_muB": 0.7}, "top_over_its_two_ends_eV": {"r²SCAN": [0.66, 0.72]}, "top_over_the_lowest_form_eV": {"r²SCAN": 0.91}}], "lowest_route_along_[-101]": {"highest_hop": 4, "migration_barrier_eV": {"r²SCAN": 0.91, "PBEsol": 1.05, "RPBE": 0.84}}, "lowest_route_along_[1-21]": {"highest_hop": 4, "migration_barrier_eV": {"r²SCAN": 0.91, "PBEsol": 1.05, "RPBE": 0.84}}}], "result": {"in the perfect crystal": {"carried_in_r²SCAN_by": "Ni in place of Cu, with one Cu vacancy", "activation_energy_eV": {"r²SCAN": 2.28, "PBEsol": 2.38, "RPBE": 1.98}}, "along [-101]": {"carried_in_r²SCAN_by": "Ni as an interstitial, or on a site beside an interstitial Cu atom", "activation_energy_eV": {"r²SCAN": 0.97, "PBEsol": 1.05, "RPBE": 1.04}}, "along [1-21]": {"carried_in_r²SCAN_by": "Ni as an interstitial, or on a site beside an interstitial Cu atom", "activation_energy_eV": {"r²SCAN": 0.97, "PBEsol": 1.05, "RPBE": 1.04}}, "segregation_energy_eV_negative_if_bound": {"r²SCAN": -0.06, "PBEsol": -0.13, "RPBE": -0.04}, "easiest_top_over_the_lowest_state_in_the_perfect_crystal_eV": {"r²SCAN": 0.91, "PBEsol": 0.92, "RPBE": 1.0}, "easiest_direction_less_the_perfect_crystal_eV": {"r²SCAN": -1.31, "PBEsol": -1.33, "RPBE": -0.94}, "agreement": "The methods agree on the sign. In r²SCAN, PBEsol and RPBE the activation energy is lower along the interface. They span 0.39 eV, or 29% of the largest.", "with_the_segregation_energy_counted": {"about": "That difference plus the segregation energy is the change in the activation energy of the flux of Ni, while it's dilute and in equilibrium with the perfect crystal. A strongly bound one soon fills its sites, and then gains less.", "easiest_direction_less_the_perfect_crystal_eV": {"r²SCAN": -1.37, "PBEsol": -1.46, "RPBE": -0.98}, "agreement": "The methods agree on the sign. In r²SCAN, PBEsol and RPBE that flux has a lower activation energy along the interface. They span 0.48 eV, or 33% of the largest."}, "log10_rates": {"about": "The common logarithm of (kT/h) exp(−E/kT), per second, with that activation energy as E. The prefactor is assumed, and entropies and correlation are left out, so it may be off by a few powers of ten.", "at_100_C": {"easiest direction": {"r²SCAN": -0.2, "PBEsol": -1.3, "RPBE": -1.2, "spread": 1.1}, "perfect crystal": {"r²SCAN": -17.9, "PBEsol": -19.3, "RPBE": -13.9, "spread": 5.4}}, "at_400_C": {"easiest direction": {"r²SCAN": 5.9, "PBEsol": 5.3, "RPBE": 5.4, "spread": 0.6}, "perfect crystal": {"r²SCAN": -3.9, "PBEsol": -4.7, "RPBE": -1.7, "spread": 3.0}}}}, "structures": {"of": "Ni as an interstitial, or on a site beside an interstitial Cu atom, at the interface, relaxed in r²SCAN", "cell_A": [[8.849, 2.1896, 0.0], [-6.3207, 6.5687, 0.0], [0.0, 0.0, 24.7168]], "interface_at_z_A": 12.36, "symbols": "N N N N N N N N N Al Al Al Al Al Al Al Al Al Cu Cu Cu Cu Cu Cu Cu Cu Cu Cu Cu Cu Cu N N N N N N N N N Al Al Al Al Al Al Al Al Al N N N N N N N N N Al Al Al Al Al Al Al Al Al N N N N N N N N N Al Al Al Al Al Al Al Al Al Cu Cu Cu Cu Cu Cu Cu Cu Cu Cu Cu Cu Cu Cu Cu Cu Cu Cu Cu Cu Cu Cu Cu Cu Cu Cu Cu Cu Cu Cu Cu Cu Cu Cu Cu Cu Cu Cu Cu Cu Cu Cu Cu Cu Cu Cu Cu Cu Cu Cu Cu Cu Cu Cu Cu Cu Cu Cu Cu Cu Cu Cu Cu Cu Cu Cu Cu Cu Cu Cu Cu Cu Cu Cu Cu Ni", "lowest_form_A": [[-2.94, 5.58, 20.79], [-0.85, 3.39, 20.79], [-0.0, 6.32, 20.79], [1.27, 1.2, 20.8], [2.1, 4.13, 20.8], [2.95, 7.04, 20.79], [4.22, 1.95, 20.8], [5.05, 4.87, 20.79], [7.16, 2.67, 20.79], [-3.35, 7.28, 21.42], [-1.26, 5.09, 21.43], [-0.41, 8.02, 21.44], [0.83, 2.9, 21.42], [1.68, 5.84, 21.44], [2.53, 8.74, 21.44], [3.79, 3.66, 21.42], [-4.21, 4.38, 21.43], [6.73, 4.37, 21.43], [5.06, 5.32, 23.73], [-5.07, 5.36, 23.77], [-0.0, 0.98, 23.82], [-1.25, 3.17, 23.73], [-2.55, 5.35, 23.73], [2.51, 0.97, 23.88], [1.28, 3.16, 23.88], [0.02, 5.35, 23.77], [-1.28, 7.52, 23.82], [3.79, 3.14, 23.88], [2.55, 5.34, 23.82], [1.26, 7.53, 23.75], [6.32, 3.14, 23.77], [-3.31, 7.31, 13.28], [-1.18, 5.12, 13.29], [-0.37, 8.05, 13.24], [0.9, 2.94, 13.36], [1.75, 5.88, 13.24], [8.88, 2.23, 13.29], [3.83, 3.65, 13.31], [-4.15, 4.4, 13.26], [6.78, 4.38, 13.23], [-2.88, 5.6, 13.82], [-0.79, 3.41, 13.88], [0.06, 6.34, 13.88], [1.32, 1.23, 13.88], [2.15, 4.16, 13.88], [3.02, 7.09, 13.82], [4.25, 1.96, 13.89], [5.09, 4.88, 13.82], [7.22, 2.7, 13.89], [-2.9, 5.6, 15.75], [-0.82, 3.41, 15.78], [0.04, 6.34, 15.78], [1.31, 1.22, 15.79], [2.14, 4.16, 15.79], [2.99, 7.07, 15.75], [4.25, 1.95, 15.78], [5.09, 4.87, 15.75], [7.19, 2.69, 15.78], [-3.33, 7.3, 16.38], [-1.23, 5.12, 16.37], [-0.39, 8.04, 16.39], [0.88, 2.93, 16.38], [1.73, 5.86, 16.38], [2.56, 8.76, 16.37], [3.83, 3.66, 16.37], [4.67, 6.58, 16.35], [6.76, 4.39, 16.38], [-3.35, 7.3, 18.29], [-1.24, 5.11, 18.27], [-0.4, 8.03, 18.29], [0.86, 2.92, 18.29], [1.71, 5.84, 18.28], [2.54, 8.76, 18.28], [3.81, 3.65, 18.28], [4.66, 6.57, 18.26], [6.76, 4.38, 18.28], [-2.93, 5.59, 18.88], [-0.83, 3.4, 18.88], [0.02, 6.32, 18.89], [1.28, 1.21, 18.89], [2.12, 4.14, 18.89], [2.97, 7.06, 18.88], [4.23, 1.95, 18.89], [5.07, 4.87, 18.88], [7.18, 2.68, 18.89], [6.29, 4.58, 1.12], [-3.84, 4.58, 1.12], [-5.11, 6.77, 1.18], [-0.05, 2.4, 1.17], [-1.31, 4.6, 1.12], [-2.57, 6.77, 1.17], [2.49, 2.4, 1.22], [1.22, 4.61, 1.19], [-0.03, 6.78, 1.16], [5.03, 2.39, 1.19], [3.76, 4.59, 1.18], [2.48, 6.78, 1.16], [7.54, 2.39, 1.16], [-1.35, 1.64, 3.21], [-2.61, 3.84, 3.19], [-3.87, 6.02, 3.22], [1.18, 1.64, 3.23], [-0.09, 3.84, 3.22], [-1.34, 6.02, 3.22], [3.72, 1.64, 3.24], [2.45, 3.84, 3.24], [1.19, 6.03, 3.23], [6.24, 1.64, 3.23], [4.98, 3.84, 3.23], [3.72, 6.03, 3.22], [2.45, 8.21, 3.23], [-2.64, 5.27, 5.28], [2.4, 0.89, 5.29], [1.14, 3.08, 5.29], [-0.11, 5.27, 5.29], [-1.38, 7.46, 5.29], [3.68, 3.08, 5.29], [2.42, 5.27, 5.29], [1.15, 7.46, 5.29], [6.2, 3.08, 5.29], [4.94, 5.28, 5.29], [-5.18, 5.28, 5.29], [-0.13, 0.9, 5.29], [-1.38, 3.08, 5.28], [-1.42, 4.53, 7.34], [-2.7, 6.72, 7.34], [2.37, 2.33, 7.35], [1.1, 4.51, 7.35], [-0.16, 6.71, 7.35], [4.91, 2.33, 7.36], [3.64, 4.5, 7.34], [2.36, 6.69, 7.34], [7.43, 2.32, 7.36], [6.18, 4.52, 7.35], [-3.96, 4.52, 7.34], [-5.23, 6.71, 7.35], [-0.15, 2.33, 7.35], [-0.22, 3.74, 9.41], [-1.5, 5.99, 9.41], [3.61, 1.63, 9.42], [2.32, 3.76, 9.42], [1.01, 5.93, 9.43], [6.15, 1.58, 9.43], [4.92, 3.81, 9.43], [3.59, 5.92, 9.38], [2.35, 8.08, 9.41], [-1.39, 1.54, 9.44], [-2.72, 3.81, 9.38], [-4.01, 5.96, 9.4], [2.46, 0.78, 11.4], [0.99, 2.95, 11.42], [-0.52, 5.12, 11.43], [-0.18, 9.56, 11.48], [3.62, 3.22, 11.42], [2.28, 5.31, 11.41], [1.02, 7.35, 11.49], [-4.07, 4.46, 11.35], [-0.03, 0.62, 11.42], [7.14, 5.14, 11.41], [4.89, 0.89, 11.47], [1.1, 1.55, 9.4]], "top_of_the_easiest_route_A": [[-2.94, 5.58, 20.79], [-0.85, 3.39, 20.79], [-0.0, 6.32, 20.79], [1.27, 1.2, 20.8], [2.1, 4.13, 20.8], [2.95, 7.04, 20.79], [4.22, 1.95, 20.8], [5.05, 4.87, 20.79], [7.16, 2.67, 20.79], [-3.35, 7.28, 21.42], [-1.26, 5.09, 21.43], [-0.41, 8.02, 21.44], [0.83, 2.9, 21.42], [1.68, 5.84, 21.44], [2.53, 8.74, 21.44], [3.79, 3.66, 21.42], [-4.21, 4.38, 21.43], [6.73, 4.37, 21.43], [5.06, 5.32, 23.73], [-5.07, 5.36, 23.77], [-0.0, 0.98, 23.82], [-1.25, 3.17, 23.73], [-2.55, 5.35, 23.73], [2.51, 0.97, 23.88], [1.28, 3.16, 23.88], [0.02, 5.35, 23.77], [-1.28, 7.52, 23.82], [3.79, 3.14, 23.88], [2.55, 5.34, 23.82], [1.26, 7.53, 23.75], [6.32, 3.14, 23.77], [-3.4, 7.32, 13.31], [-1.25, 5.2, 13.19], [-0.44, 8.09, 13.3], [0.82, 2.98, 13.32], [1.69, 5.91, 13.21], [8.81, 2.26, 13.29], [3.75, 3.68, 13.33], [-4.22, 4.41, 13.31], [6.71, 4.44, 13.31], [-2.96, 5.61, 13.88], [-0.88, 3.47, 13.81], [-0.0, 6.39, 13.86], [1.24, 1.26, 13.89], [2.08, 4.19, 13.89], [2.96, 7.13, 13.84], [4.18, 1.97, 13.89], [5.02, 4.9, 13.86], [7.14, 2.74, 13.88], [-2.95, 5.62, 15.78], [-0.86, 3.45, 15.75], [-0.0, 6.36, 15.76], [1.25, 1.25, 15.79], [2.09, 4.18, 15.78], [2.94, 7.09, 15.76], [4.2, 1.97, 15.79], [5.04, 4.89, 15.78], [7.15, 2.71, 15.79], [-3.38, 7.32, 16.39], [-1.26, 5.14, 16.38], [-0.43, 8.06, 16.38], [0.82, 2.96, 16.37], [1.68, 5.88, 16.38], [2.51, 8.79, 16.38], [3.78, 3.68, 16.38], [4.62, 6.6, 16.37], [6.73, 4.42, 16.36], [-3.38, 7.31, 18.29], [-1.26, 5.12, 18.28], [-0.43, 8.04, 18.28], [0.83, 2.93, 18.28], [1.68, 5.86, 18.28], [2.52, 8.77, 18.28], [3.78, 3.66, 18.29], [4.63, 6.59, 18.28], [6.73, 4.39, 18.28], [-2.95, 5.6, 18.88], [-0.85, 3.42, 18.88], [-0.0, 6.34, 18.89], [1.26, 1.23, 18.89], [2.1, 4.15, 18.89], [2.95, 7.07, 18.89], [4.21, 1.96, 18.89], [5.05, 4.88, 18.88], [7.16, 2.69, 18.88], [6.34, 4.57, 1.12], [-3.79, 4.56, 1.12], [-5.06, 6.75, 1.18], [0.0, 2.38, 1.17], [-1.25, 4.58, 1.12], [-2.52, 6.75, 1.17], [2.54, 2.38, 1.21], [1.28, 4.58, 1.18], [0.02, 6.76, 1.16], [5.08, 2.37, 1.19], [3.81, 4.57, 1.18], [2.54, 6.76, 1.16], [7.6, 2.37, 1.16], [-1.25, 1.6, 3.21], [-2.51, 3.8, 3.19], [-3.77, 5.98, 3.22], [1.28, 1.6, 3.23], [0.01, 3.79, 3.21], [-1.24, 5.98, 3.21], [3.82, 1.61, 3.23], [2.55, 3.8, 3.24], [1.29, 5.99, 3.22], [6.34, 1.61, 3.23], [5.08, 3.8, 3.22], [3.82, 5.99, 3.22], [2.55, 8.17, 3.22], [-2.5, 5.22, 5.28], [2.56, 0.84, 5.29], [1.3, 3.02, 5.28], [0.03, 5.21, 5.26], [-1.24, 7.41, 5.28], [3.83, 3.03, 5.29], [2.56, 5.22, 5.28], [1.3, 7.4, 5.27], [6.35, 3.03, 5.3], [5.09, 5.23, 5.29], [-5.02, 5.22, 5.29], [0.03, 0.83, 5.27], [-1.24, 3.02, 5.26], [-1.24, 4.44, 7.31], [-2.49, 6.66, 7.36], [2.58, 2.24, 7.36], [1.3, 4.43, 7.31], [0.05, 6.63, 7.29], [5.1, 2.25, 7.38], [3.83, 4.43, 7.34], [2.57, 6.63, 7.34], [7.65, 2.25, 7.32], [6.36, 4.46, 7.37], [-3.75, 4.46, 7.36], [-5.01, 6.63, 7.35], [0.04, 2.25, 7.3], [0.0, 3.66, 9.35], [-1.18, 5.87, 9.33], [3.9, 1.5, 9.58], [2.53, 3.67, 9.4], [1.3, 5.84, 9.38], [6.45, 1.46, 9.33], [5.13, 3.66, 9.47], [3.84, 5.83, 9.39], [2.63, 8.01, 9.44], [-1.22, 1.49, 9.38], [-2.5, 3.72, 9.47], [-3.71, 5.9, 9.45], [1.27, 1.48, 9.38], [1.1, 2.91, 11.4], [-1.99, 6.26, 11.52], [-0.04, 5.02, 11.4], [3.69, 3.24, 11.45], [2.52, 5.28, 11.43], [1.27, 7.23, 11.44], [-3.98, 4.45, 11.41], [-0.17, 0.66, 11.42], [6.51, 4.39, 11.41], [2.33, 0.82, 11.44], [5.65, 2.0, 11.45]]}, "run_times": ["search for forms and paths on the learned potential PET-MAD, 29 runs (107 to 161 atoms): 2 to 5,309 s each on 8 vCPUs (AMD EPYC, AMD EPYC 9755, Intel Xeon).", "search for forms and paths on the learned potential PET-MAD, 2 runs (159 to 161 atoms): 13,830 to 14,393 s each on 16 vCPUs (AMD EPYC 9755).", "force constants on the learned potential PET-MAD, from which DFT's optimiser starts, 39 runs (159 to 161 atoms): 69 to 310 s each on 8 vCPUs (AMD EPYC 9755).", "r²SCAN relaxations of forms, paths and saddles in the DFT code, 49 runs (159 to 161 atoms): 13 to 255 s each on one H100.", "r²SCAN single point, with a search for lower electronic states, in the DFT code, 26 runs (107 to 161 atoms): 31 to 59 s each on one H100.", "PBEsol stresses of the perfect crystal, for its lattice, in the DFT code (1 atoms): 4 s on 16 vCPUs (AMD EPYC).", "PBEsol single point, with a search for lower electronic states, in the DFT code, 15 runs (107 to 161 atoms): 25 to 46 s each on one H100.", "RPBE stresses of the perfect crystal, for its lattice, in the DFT code (1 atoms): 5 s on 16 vCPUs (AMD EPYC).", "RPBE single point, with a search for lower electronic states, in the DFT code, 15 runs (107 to 161 atoms): 26 to 52 s each on one H100.", "r²SCAN single point, with a search for lower electronic states, in the DFT code (160 atoms): 44 s on one H200.", "PBEsol single point, with a search for lower electronic states, in the DFT code (160 atoms): 29 s on one H200.", "RPBE single point, with a search for lower electronic states, in the DFT code (160 atoms): 29 s on one H200.", "r²SCAN relaxations of forms, paths and saddles in the DFT code, 8 runs (107 to 108 atoms): 292 to 1,163 s each on 16 vCPUs (AMD EPYC 9755, Intel Xeon 6975P-C, Intel Xeon Platinum 8124M)."]}